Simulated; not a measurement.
{"formula": "Sc3Pd2PtGa3", "space_group": "P-62m", "property": "electric field gradients and quadrupole couplings", "method": {"name": "r²SCAN", "program": "our DFT code", "known_error": "These runs use's own PAW data, which differ from the ground state's."}, "notes": ["The gradients are for atoms at rest. Vzz is the tensor's principal value of largest size. A coupling is the size of eQVzz/h, for the isotope's tabulated quadrupole moment Q (Stone, IAEA, INDC(NDS)-0833, 2021).", "Spin–orbit coupling is left out, which can move the gradients at and beside Pt. In our tests it moved some heavy elements' by next to nothing, and Bi's in Bi₂Se₃ by over half.", "We haven't compared a gradient at Pt with measurement, so the known error doesn't cover it."], "caution": "Some of these results are doubtful; see the notes after them.", "values": {"sites": {"Sc": {"Vzz_1e21_V_per_m2": 0.58, "asymmetry": 0.57, "isotope": "45Sc", "quadrupole_coupling_size_MHz": 3.08, "highest_NQR_line_MHz": 0.638}, "Pd": {"Vzz_1e21_V_per_m2": 16.9, "asymmetry": 0.0, "isotope": "105Pd", "quadrupole_coupling_size_MHz": 270, "highest_NQR_line_MHz": 81.1}, "Pt": {"Vzz_1e21_V_per_m2": 20.0, "asymmetry": 0.0, "Vzz_axis": "along c"}, "Ga": {"Vzz_1e21_V_per_m2": 4.7, "asymmetry": 0.54, "isotope": "69Ga", "quadrupole_coupling_size_MHz": 19.4, "highest_NQR_line_MHz": 10.2}}}, "structure": {"cell": {"a": 7.249, "c": 3.409}, "sites": [["Sc", "3f", 0.395, 0, 0], ["Pd", "2d", "1/3", "2/3", 0.5], ["Pt", "1a", 0, 0, 0], ["Ga", "3g", 0.7274, 0, 0.5]], "relaxed_in": "r²SCAN", "starting_structure": "a calculated one from the Open Quantum Materials Database"}, "ground_state": {"method": "r²SCAN", "program": "our DFT code", "energy_above_hull_meV_per_atom": 27, "magnetic_order": "none"}, "notes_on_the_results": {"notes": ["By Löwdin's projections in our DFT code, Pt's d orbitals hold 8.96 electrons, and dxy + dx²−y² − (dxz + dyz)/2 − dz² is +0.02, with z along the axis of Vzz. These counts move charge from anions to cations, so they compare only between sites with like neighbours, and to about 0.03 electron. A positive imbalance makes Vzz more positive, but uneven p orbitals, which aren't counted, often outweigh it.", "The gradient at Pd and Pt is what is left of large parts that cancel. In our repeats of gradients over 0.3 × 10²¹ V/m² that passed our other checks, our DFT code's and VASP's sizes differed by over a quarter at 3 of 36 sites of Pd.", "At Sc, Pd and Ga, a coarser mesh of k-points may change the gradient by up to a quarter, or by 0.04 × 10²¹ V/m² where it is small."]}, "run_times": {"this_property": ["Our DFT code, r²SCAN single point with electric field gradients (9 atoms, 3,456 k-points): 87 s on 4 vCPUs (Intel Xeon).", "Our DFT code, r²SCAN single point with electric field gradients on a coarser k-mesh as a check (9 atoms, 1,539 k-points): 93 s on 4 vCPUs (Intel Xeon).", "Our DFT code, r²SCAN single point (9 atoms, 686 k-points): 32 s on 4 vCPUs (AMD EPYC).", "Together these used 14 vCPU-minutes."]}}